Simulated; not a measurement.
{"step": "BHF2* → BHF* + F*", "face": "Mo(111)", "about": "Part of a network of reactions for the thermal atomic layer deposition of Mo on itself. The slab was cut from the crystal at rev-vdW-DF2's lattice (a = 3.149 Å), and is 9.7 Å thick, with its lowest 50% of atoms held. In rev-vdW-DF2 its surface energy is 8% above that of the lowest face that was tried, (110). In rev-vdW-DF2's tests of this slab with Cl, CO and an adatom, a finer k-mesh than the energies' moved an energy of adsorption by up to 0.03 eV (1.5%), a wider cell (where the site was the same) by 0.010 eV (0.6%), and more held layers by 0.06 eV (3.7%), where the percentages are of those energies' mean size.", "method": "Plane-wave PAW DFT in our DFT code. rev-vdW-DF2 made the structures and vibrations, from starts that learned potentials proposed, and r²SCAN+rVV10, optB88-vdW and RPBE are single points on those structures. optB88-vdW is close kin to rev-vdW-DF2, so their agreement shows little, and RPBE has no dispersion, so it binds large fragments too weakly. A star marks what is adsorbed. Each fragment is alone in its cell on a clean face, where a film that grows is crowded and rough. Energies are electronic, with no zero-point energy unless they say so. The slab is Mo84, with its lowest 42 atoms held, in a cell of 1.20 nm² by 25 Å, with a dipole correction. Its k-mesh is 2×2 shifted for structures and 3×3 shifted for energies, which are extrapolated from a Gaussian smearing of 0.2 eV. Each energy had a search for lower electronic states. rev-vdW-DF2's also tested for a magnet, and the other methods have spin only where it found one. Wavenumbers are with the slab held still, so by the reduced mass the stretch of a bond to one of its atoms is too low, by up to about half where that atom is much the lighter. Reactants and products are each at their lowest found, and apart, from runs that aren't among those timed here. Free molecules and solids were relaxed in rev-vdW-DF2 too, in cells and meshes of their own, and each method has one cutoff for them and the slab. Atoms count as bonded within 1.22 times the sum of their covalent radii plus 0.1 Å, and hollows of different stacking aren't told apart.", "search": "The learned potential PET-MAD began 18 scans and 40 guesses with the bonds half made, and refined the lowest, which it also tried at 24 other places. Another learned potential climbed from 32 copies of the lowest tops. DFT tried 2 of the lowest paths, and a lower one may exist. Moves between sites and conformers are taken to be faster than the step. One calculator jumped between all these structures, which is the likely cause of any warning on its trajectory's energy.", "known_errors": ["Against 15 barriers of small molecules on Ru, Rh, Ir and NiAl, derived from measurements (three are those of functionals that match molecular beams, one of them RPBE), the mean absolute error was 0.41 eV (46% of the mean size) in rev-vdW-DF2, 0.50 (55%) in r²SCAN+rVV10, 0.35 (39%) in optB88-vdW and 0.16 (18%) in RPBE. On average rev-vdW-DF2 put the 7 from the gas 0.56 eV (77%) too low, the 5 splittings on the surface 0.29 eV (31%) too low and the 3 recombinations 0.28 eV (22%) too high. In rev-vdW-DF2, 29 differences between them of over 0.2 eV (0.87 on average) were 58% off, and 86% had the right sign. So rev-vdW-DF2 missed our pass mark (0.2 eV and 25%, with differences under 50% off and 85% right in sign). RPBE met it. Trends between faces are barely tested. No measured case had a halogen, a precursor or a large ligand, or was on Mo or a silicide.", "A random 162 steps were searched again on PET-MAD alone, about three times as hard and from another seed. In rev-vdW-DF2 its top was over 0.1 eV lower (about 14% of a typical barrier) in 24, and that much higher in 11. Only 10 of the lower ones were converged saddles that lead to the products, and those were at most 0.5 eV lower.", "As a test of the program alone, VASP made r²SCAN+rVV10 single points on the same structures for 1099 steps of smaller fragments without spin. Its barriers differed from our DFT code's by a mean 0.004 eV (0.6% of their mean size), and by at most 0.03."], "outcome": "The top is a saddle that was converged on DFT's forces, with a negative curvature along its mode. DFT relaxations from its two sides gave the structures before and after it. Those could stop at 0.05 eV/Å, so either may be a shelf and no true minimum.", "top_above_the_reactants_eV": {"rev-vdW-DF2": 0.27, "r²SCAN+rVV10": 0.25, "optB88-vdW": 0.36, "RPBE": 0.39, "range": "0.14 eV, 44% of their mean size (0.11 eV without RPBE)"}, "top_above_the_free_molecule_eV": {"rev-vdW-DF2": -0.91, "r²SCAN+rVV10": -1.2, "optB88-vdW": -0.83, "RPBE": -0.21, "range": "0.99 eV, 126% of their mean size (0.37 eV without RPBE)", "signs": "agree"}, "reaction_energy_eV": {"rev-vdW-DF2": -0.31, "r²SCAN+rVV10": -0.3, "optB88-vdW": -0.22, "RPBE": -0.39, "range": "0.17 eV, 56% of their mean size (0.09 eV without RPBE)", "signs": "agree"}, "rates": {"about": "By transition-state theory, at kT/h over the highest in free energy of the top and the two sides, with no tunnelling, diffusion or count of equivalent paths. Where two fragments meet, a constant is per site, and is to be multiplied by both coverages. The adsorbate's atoms vibrate harmonically on a rigid slab, with imaginary modes and those under 50 cm⁻¹ raised to that, which understates the entropy of what is loosely bound.", "°C": [200, 300, 400], "forward": {"rev-vdW-DF2_zero_point_change_to_the_top_eV": -0.03, "rev-vdW-DF2_prefactor_over_the_top_at_300_°C_per_s": "4.6e+12", "log10_rate_constant_per_s": {"rev-vdW-DF2": [10.1, 10.6, 10.9], "r²SCAN+rVV10": [10.4, 10.8, 11.1], "optB88-vdW": [9.1, 9.8, 10.2], "RPBE": [8.9, 9.6, 10.1], "range": [1.5, 1.2, 1.0], "range_without_RPBE": [1.3, 1.0, 0.9]}}, "backward": {"rev-vdW-DF2_zero_point_change_to_the_top_eV": 0.01, "rev-vdW-DF2_prefactor_over_the_top_at_300_°C_per_s": "1.0e+12", "log10_rate_constant_per_s": {"rev-vdW-DF2": [5.8, 6.8, 7.6], "r²SCAN+rVV10": [6.1, 7.1, 7.8], "optB88-vdW": [5.7, 6.8, 7.6], "RPBE": [3.7, 5.1, 6.1], "range": [2.4, 2.0, 1.7], "range_without_RPBE": [0.4, 0.3, 0.2]}}, "from_the_gas": {"about": "Of an ideal gas that is trapped at every collision, and then either leaves or takes this step, on 15 sites a nm².", "collisions_per_site_and_s_at_10_Pa": [11000.0, 10000.0, 9600.0], "log10_chance_per_collision": {"rev-vdW-DF2": [0.0, 0.0, 0.0], "r²SCAN+rVV10": [0.0, 0.0, 0.0], "optB88-vdW": [0.0, 0.0, 0.0], "RPBE": [-1.7, -2.0, -2.2], "range": [1.7, 2.0, 2.2], "range_without_RPBE": [0.0, 0.0, 0.0]}}}, "in_rev-vdW-DF2": {"apart": {"BHF2*": "F to 1 Mo (×2); B to 2 Mo; H to 1 Mo", "BHF*": "B to 4 Mo; H to 1 Mo; F to 1 Mo", "F*": "F to 1 Mo"}, "along_the_path": {"before": {"eV_against_the_top_on_the_structures_mesh": -0.19, "parting_B2–F4_Å": 1.48, "bonded": "F to 1 Mo (×2); B to 2 Mo; H to 1 Mo"}, "top": {"eV_against_the_top_on_the_structures_mesh": 0.0, "parting_B2–F4_Å": 1.9, "bonded": "F to 1 Mo (×2); B to 3 Mo; H to 1 Mo"}, "after": {"eV_against_the_top_on_the_structures_mesh": -0.59, "parting_B2–F4_Å": 3.41, "bonded": "F to 1 Mo (×2); B to 4 Mo; H to 1 Mo"}}, "at_the_top": {"bonds_to_the_slab_Å": {"F1–Mo(s)": [2.29], "B2–Mo(s)": [2.32, 2.44, 2.8], "H3–Mo(s)": [1.9], "F4–Mo(s)": [2.04]}, "own_bonds_Å": {"F1–B2": 1.45, "B2–H3": 1.3, "B2–F4": 1.9}, "bader_charge_e": -1.14, "bader_charges_e": {"F1": -0.84, "B2": 0.97, "H3": -0.55, "F4": -0.71}, "work_function_eV": {"clean": 4.27, "with_it": 4.53}, "d_band_centre_of_the_bonded_atoms_when_clean_eV": -0.14, "largest_move_of_a_slab_atom_Å": 0.06, "wavenumbers_cm-1": "321i 92 145 170 248 329 391 472 698 799 1457 1780", "structure_Å": "F1 0.00 0.00 1.74; B2 0.62 0.99 0.88; H3 0.45 2.10 1.53; F4 2.27 0.75 1.78; Mo(s) -0.92 -1.20 0.02; Mo(s) 0.78 0.76 -1.42; Mo(s) -0.07 3.17 0.04; Mo(s) 3.28 0.28 0.06"}}, "notes": ["No barrier was sought between the gas and its adsorbed state."], "run_times": ["a search for a fragment's poses with the learned potential PET-MAD (88 atoms): 379 s on 16 vCPUs (AMD EPYC).", "a search for a step's saddles with the learned potential PET-MAD (88 atoms): 866 s on 16 vCPUs (Intel Xeon).", "rev-vdW-DF2 search for a saddle and its ends in our DFT code, with the learned potential PET-MAD choosing the steps (88 atoms): 952 s on 16 vCPUs (AMD EPYC).", "rev-vdW-DF2 relaxation of a slab in our DFT code (84 atoms): 71 s on 16 vCPUs (Intel Xeon).", "rev-vdW-DF2 single point on a slab in our DFT code, with a search for lower electronic states, 3 runs (84 to 88 atoms): 55 to 929 s each on 16 vCPUs (AMD EPYC, Intel Xeon).", "r²SCAN+rVV10 single point on a slab in our DFT code, with a search for lower electronic states, 2 runs (84 to 88 atoms): 183 to 223 s each on 16 vCPUs (AMD EPYC).", "optB88-vdW single point on a slab in our DFT code, with a search for lower electronic states, 2 runs (84 to 88 atoms): 81 to 112 s each on 16 vCPUs (Intel Xeon).", "RPBE single point on a slab in our DFT code, with a search for lower electronic states, 2 runs (84 to 88 atoms): 145 to 168 s each on 16 vCPUs (AMD EPYC, Intel Xeon).", "searches for saddles and their ends with a learned potential, and not DFT (88 atoms): 9 s on one shared H100.", "rev-vdW-DF2 force constants of an adsorbate by finite differences in our DFT code (88 atoms): 520 s on 16 vCPUs (AMD EPYC)."]}